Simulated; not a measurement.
{"formula": "Cs2Sn2Sb2Te", "space_group": "C2/m", "property": "orbital make-up of the electronic states", "method": {"name": "r²SCAN+rVV10, with Löwdin's projections of the states", "program": "our DFT code", "known_error": "In our tests on 61 crystals, our DFT code and VASP agreed within 0.05 eV on a centre and 1 point on a share nine times in ten, but another choice of orbitals often changes a share by 10 to 60% of itself, and typically moves a centre by 0.1 eV, or by 0.3 for an early metal's d and 0.7 for a metal's p."}, "notes": ["Our DFT code projects the states on free atoms' orbitals, made orthogonal by Löwdin's method, and our own script averages over energy, so counts and shares are approximate.", "A shell's centre is the mean energy of the middle 80% of its filled states, over all its element's atoms, and its marks are the means around their 10% and 90% points. Its count includes its share of the bonds, so a formally empty shell has one too.", "Energies are from the Fermi level, and states are counted down to −17 eV. A shell may have gaps between its marks, so its centre is a mean and needn't be a level. Weight in a distant band can pull a mark far out, and the centre too.", "Densities of states are of both spins, and are converged to about 5%, except beside narrow peaks and in dips. Those at the Fermi level are averaged over about 0.1 eV, so beside a steep edge they take in its tail.", "The empty d shell of Cs isn't projected on, though those of Ca, Sr and Ba are. So the other atoms' figures take in part of that weight, and can read up to about a fifth higher than they would beside one of those three.", "The rest of the states lies in shells that aren't named, such as most elements' outer s, or in no orbital, as between the atoms. Most metals' empty p shells aren't projected on, so their neighbours' counts and shares take in part of that weight.", "These states are calculated without spin–orbit coupling, which would split Cs 5p, Sb 5p, Sn 5p and Te 5p."], "values": {"filled_shells": {"Cs 5p": {"electrons_per_atom": 6.0, "centre_eV": -9.58, "lower_mark_eV": -9.9, "upper_mark_eV": -9.3}, "Sn 5s": {"electrons_per_atom": 1.6, "centre_eV": -7.16, "lower_mark_eV": -11.0, "upper_mark_eV": -2.2}, "Sn 5p": {"electrons_per_atom": 2.3, "centre_eV": null, "lower_mark_eV": null, "upper_mark_eV": -1.2}, "Sb 5s": {"electrons_per_atom": 1.7, "centre_eV": -9.06, "lower_mark_eV": -10.9, "upper_mark_eV": -5.1}, "Sb 5p": {"electrons_per_atom": 3.7, "centre_eV": -2.34, "lower_mark_eV": -5.8, "upper_mark_eV": -0.6}, "Te 5s": {"electrons_per_atom": 1.8, "centre_eV": -10.93, "lower_mark_eV": -11.5, "upper_mark_eV": -6.7}, "Te 5p": {"electrons_per_atom": 4.7, "centre_eV": -2.11, "lower_mark_eV": -4.9, "upper_mark_eV": -1.2}}, "states_at_the_fermi_level_per_eV_per_atom": 0.26, "mean_states_per_eV_per_atom_in_ranges_from_the_fermi_level": {"−1.5 to 0 eV": 0.42, "−0.3 to 0 eV": 0.3, "0 to 0.3 eV": 0.18, "0 to 1.5 eV": 0.27}, "shares_at_the_fermi_level_percent": {"Sb 5p": 58, "Sn 5s": 16, "Sn 5p": 14, "Te 5p": 3, "Te 5s": 2, "Sb 5s": 1, "the rest": 8}, "states_at_the_fermi_level_per_eV_per_atom_of_its_element": {"Sn 5s": 0.14, "Sn 5p": 0.12, "Sb 5s": 0.007, "Sb 5p": 0.52, "Te 5s": 0.031, "Te 5p": 0.049}}, "structure": {"cell": {"a": 15.92, "b": 4.792, "c": 9.777, "beta": 124.87}, "sites": [["Cs", "4i", 0.4432, 0, 0.2297], ["Sn", "4i", 0.1986, 0, 0.326], ["Sb", "4i", 0.1753, 0, 0.6017], ["Te", "2a", 0, 0, 0]], "relaxed_in": "r²SCAN+rVV10", "starting_structure": "a calculated one from the Alexandria database"}, "ground_state": {"method": "r²SCAN+rVV10", "program": "our DFT code", "energy_above_hull_meV_per_atom": 103, "magnetic_order": "none"}, "notes_on_the_results": {"notes": ["Part of Sn 5p lies far down, among the s bands, which pull its lower mark down to −9.9 eV, and can pull its centre too, which comes out at −3.64 eV, so neither is given as a value.", "Within 1.5 eV of the Fermi level the density of states, per eV and atom and averaged over about 0.1 eV, is highest (1.21) at the lower end of that range. Within 1.5 eV of the Fermi level it is lowest (0.11) at +0.35 eV."]}, "run_times": {"this_property": ["Our DFT code, r²SCAN+rVV10 single point with density of states (7 atoms, 8×8×8 k-mesh, 15×15×15 k-mesh for the density of states): 2.4 min on 16 vCPUs (Intel Xeon)."]}}